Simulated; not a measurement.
{"formula": "SrRh", "space_group": "R-3m", "property": "magnetic ground state among collinear orders", "method": {"name": "r²SCAN+rVV10", "program": "dft", "known_error": "On metals with no moment on V to Ni or in an f shell in our tests, it told rightly whether a magnet has a net moment or is an antiferromagnet in 4 of 7, gave moments to 7 of 18 that have no magnetic order, and made weak magnets' moments several times too large. Its competing phases and elements may have used any of our builds. Put on one zero, their energies agreed within 0.13 meV per atom in nine of ten, but about one magnetic run in fifty ended in another state."}, "notes": ["The moments are spins alone, and a site's is that within a sphere whose radius is about 0.4 of its atom's shortest bond.", "r²SCAN+rVV10 can give a metal moments that are too large, or that the real one lacks, and can choose the wrong order."], "caution": "Some of these results are doubtful; see the notes after them.", "values": {"magnetic_order": "antiferromagnetic", "kind_of_order_is_decided_in_this_method": false, "net_moment_μB_per_formula_unit": 0.0, "site_moments_μB": {"Rh": [0.65, -0.65]}, "list_of_orders": [{"order": "parallel spins", "energy_meV_per_magnetic_atom": 0}, {"order": "the ground state's order (spins opposed in none of the Rh–Rh pairs at 2.49 Å and all at 8.00 Å)", "energy_meV_per_magnetic_atom": 4.3}, {"order": "spins opposed in 2/3 of the Rh–Rh pairs at 2.49 Å and none at 8.00 Å (0.2 μB on Rh)", "energy_meV_per_magnetic_atom": 44}, {"order": "spins opposed in 2/3 of the Rh–Rh pairs at 2.49 Å and half at 8.00 Å (0.2 μB on Rh)", "energy_meV_per_magnetic_atom": 47}]}, "structure": {"cell": {"a": 4.298, "c": 24.345}, "sites": [["Sr", "6c", 0, 0, 0.0831], ["Rh", "6c", 0, 0, 0.3332]], "relaxed_in": "r²SCAN+rVV10", "starting_structure": "a calculated one from the Alexandria database"}, "ground_state": {"method": "r²SCAN+rVV10", "program": "dft", "energy_above_hull_meV_per_atom": 48}, "notes_on_the_results": {"notes": ["By their coarse meshes of k-points, the list's energies can be several meV off.", "Another structure of this formula, one from Alexandria in space group Cmcm, lies 19 meV per atom below the crystal.", "The magnetic order is undecided, since the lowest states are too close to rank with confidence. One of them has a net moment of 0.9 μB per formula unit, and the values are for another. Spins are parallel out to 7.44 Å, and opposed in all of the Rh–Rh pairs at 8.12 Å and in all at 8.48 Å. The spins form alternating (001) layers, 8.1 Å apart.", "This is the lowest state found from ten collinear starts. The list's distances and energies, per Rh, are from rougher runs with fewer k-points, on the structure relaxed from parallel spins. With the two compared states relaxed and with the full k-points, this state lies 1.3 meV per Rh below parallel spins. The list leaves out further states, from +51 up.", "The ground state leaves out spin–orbit coupling, which is strong on Rh, and can change or remove the moments, and with them the order and any gap."]}}